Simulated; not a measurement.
{"material": "amorphous Sb₈As₆Te₈₆", "nominal_atomic_percent": {"As": 6.0, "Sb": 8.0, "Te": 86.0}, "how_its_cells_were_made": "A learned potential (a NEP) cooled 6 melts of about 100 atoms (starting temperature 1200 K) at 0.7 to 2.1 K/ps, under 0.3 GPa, and another, PET-MAD, annealed them. VASP, in r²SCAN+rVV10 without spin, then relaxed each glass's atoms and volume at 0 K. The melts were cooled under a load, which was chosen to bring six trial glasses near their measured densities. So fast a quench leaves more disorder than a real glass has, and the composition may really crystallise or unmix.", "cell": "Number 2 of 6. One cell's values scatter about the glass's.", "atoms_in_the_cell": {"As": 6, "Sb": 8, "Te": 86}, "structure": {"method": "A learned potential's quench, last relaxed in r²SCAN+rVV10 by our DFT code.", "cubic_cell_side_angstrom": 15.274, "positions_angstrom": {"As": [[2.17, 10.65, 7.94], [1.1, 7.79, 4.64], [12.26, 0.56, 11.36], [10.91, 8.41, 7.24], [10.75, 1.81, 14.94], [13.34, 14.89, 6.87]], "Sb": [[1.58, 14.54, 2.19], [13.51, 12.64, 3.7], [10.31, 8.68, 11.07], [5.52, 11.4, 2.5], [8.4, 14.93, 2.27], [13.4, 4.93, 8.78], [1.78, 9.83, 11.62], [7.66, 6.89, 0.74]], "Te": [[4.08, 1.21, 10.59], [5.58, 14.16, 5.16], [4.26, 7.18, 12.82], [7.64, 5.94, 6.14], [8.6, 8.58, 4.42], [3.05, 2.31, 14.09], [11.26, 7.28, 13.36], [4.0, 3.51, 6.57], [6.74, 1.87, 10.76], [12.96, 3.26, 15.03], [5.23, 14.78, 14.47], [7.31, 12.38, 13.92], [6.13, 9.47, 11.36], [1.48, 4.4, 13.04], [9.35, 14.05, 12.21], [14.62, 2.17, 8.57], [0.89, 14.48, 11.4], [9.24, 5.38, 13.26], [0.64, 6.32, 9.24], [0.9, 1.09, 0.08], [8.24, 9.73, 13.3], [11.82, 14.88, 13.85], [14.19, 15.24, 2.64], [5.41, 3.51, 2.27], [12.0, 11.17, 12.79], [10.99, 5.49, 5.04], [0.05, 13.63, 14.05], [4.99, 9.61, 5.8], [3.42, 8.9, 9.44], [10.32, 2.88, 5.6], [3.17, 7.48, 6.26], [4.21, 5.12, 4.34], [5.13, 14.26, 2.0], [12.77, 9.56, 4.27], [0.03, 13.25, 6.35], [14.65, 10.85, 13.46], [2.94, 10.67, 3.69], [7.43, 15.05, 8.31], [4.74, 5.63, 0.03], [8.34, 8.03, 8.01], [0.5, 5.27, 0.28], [0.58, 11.19, 1.93], [7.21, 11.15, 9.37], [11.03, 11.06, 7.0], [6.22, 8.3, 2.88], [15.23, 7.31, 11.74], [1.72, 14.92, 8.25], [13.22, 5.32, 3.38], [13.01, 4.56, 11.61], [7.54, 0.85, 4.71], [11.46, 5.19, 1.06], [7.39, 12.11, 5.67], [8.0, 4.49, 2.25], [5.2, 10.65, 15.05], [6.55, 4.03, 7.85], [5.0, 5.51, 10.67], [14.05, 2.09, 5.72], [13.17, 13.48, 10.24], [8.66, 6.39, 10.46], [1.24, 7.87, 15.15], [10.61, 12.36, 9.5], [10.11, 0.36, 8.6], [2.85, 12.29, 14.46], [10.08, 7.95, 2.15], [11.48, 14.0, 5.27], [2.81, 3.8, 10.07], [10.68, 3.11, 11.71], [14.64, 1.65, 11.73], [6.47, 3.4, 13.15], [3.63, 12.85, 8.43], [7.32, 1.37, 14.9], [1.3, 3.1, 4.72], [14.45, 8.75, 2.05], [10.19, 3.15, 8.4], [3.38, 12.46, 11.69], [10.79, 1.21, 2.24], [14.97, 9.61, 5.99], [11.58, 12.65, 1.36], [3.5, 7.63, 1.66], [11.06, 10.25, 0.01], [6.9, 13.6, 10.73], [0.13, 10.85, 9.61], [15.2, 5.72, 5.8], [12.51, 7.99, 9.26], [2.91, 0.89, 4.02], [9.1, 12.32, 3.3]]}}, "density": {"method": "The volume that VASP's r²SCAN+rVV10 gave after the learned potential's quench.", "known_error": "It was about 4% under the measured density in 32 chalcogenide glasses and films.", "g_per_cm3": 5.78}, "thermal_conductivity": {"method": "Calculated by the harmonic theory of Allen and Feldman, in r²SCAN+rVV10 without spin, by our plane-wave PAW DFT code. That relaxed the cell's atoms again at its volume, to 0.003 eV/Å, and found its force constants by perturbation theory, at 300 eV and Γ. They were interpolated to 4×4×4 wavevectors. The long-ranged forces of the Born charges are left out in this cell, where the filled and empty levels at that k-point, which may be a defect's, lie within 0.5 eV, and the levels there are smeared by 0.05 eV. A mode's diffusivity sums its couplings to the others by the heat flux, and we gave that sum's delta function a Gaussian's standard deviation of 0.25 meV, which is four spacings of the lower half of the modes. The modes have Bose–Einstein statistics, and the structure is frozen at every temperature. Anharmonicity, the long free paths of sound waves, any electrons' heat and a film's interfaces are left out.", "known_error": "It usually reads low, and it failed its check on changes. For about 35 chalcogenide glasses and films at room temperature, it gave a median of about 0.75 of the measured value, and 0.6 to 1.15 for eight in ten. Most bulk selenides read about 0.7, as did Ge₂Sb₂Te₅, the best-measured film, while one laboratory's films and two Te-rich glasses mostly read high. It followed the changes among bulk Ge–Ga–Se glasses, but among like tellurides it did worse than assuming none. Other temperatures are unchecked, and many such glasses soften or crystallise below 600 K.", "at_300_k_w_per_m_k": 0.148, "along_x_y_and_z_at_300_k_w_per_m_k": [0.14, 0.159, 0.146], "by_temperature_w_per_m_k": {"100 K": 0.141, "150 K": 0.145, "200 K": 0.147, "250 K": 0.148, "300 K": 0.148, "400 K": 0.149, "500 K": 0.149, "600 K": 0.149}}, "notes_on_the_results": {"remarks": ["1 of the 6 melts showed Bragg peaks at first, and ended amorphous only when cooled again, faster."]}, "run_times": ["r²SCAN+rVV10 relaxation, perturbation theory and Allen–Feldman sums in our DFT code (100 atoms): 3,729 s on 16 vCPUs (AMD EPYC)."]}